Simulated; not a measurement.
{"formula": "La3Os2O10", "space_group": "C2/m", "property": "a calculation that gave no result", "of": {"calculation": "the phonons' Boltzmann equation", "settings": {"functional": "r2SCAN", "temperature": 300, "grain": 100}}, "method": {"name": "the phonons' Boltzmann equation, for the crystal as relaxed in r²SCAN", "program": "dft"}, "notes": ["The remaining notes are on the crystal's structure and ground state.", "The magnetic orders were compared without spin–orbit coupling, which is strong on Os, and can change which is lowest.", "r²SCAN can choose the wrong magnetic order, or give one to a crystal that really has none."], "caution": "The crystal's structure or ground state is in some doubt; see the notes after the results.", "structure": {"cell": {"a": 7.908, "b": 7.972, "c": 6.967, "beta": 115.77}, "sites": [["La", "2a", 0, 0, 0], ["La", "4h", 0, 0.2576, 0.5], ["Os", "4i", 0.3674, 0, 0.8232], ["O", "4i", 0.0974, 0, 0.7174], ["O", "4i", 0.3255, 0, 0.5258], ["O", "4i", 0.3587, 0, 0.1033], ["O", "8j", 0.1383, 0.263, 0.2113]], "relaxed_in": "r²SCAN", "starting_structure": "a measured one from the Crystallography Open Database"}, "ground_state": {"method": "r²SCAN", "program": "dft", "energy_above_hull_meV_per_atom": 0, "magnetic_order": "antiferromagnetic"}, "notes_on_the_results": {"notes": ["The conductivity isn't settled, since in 2 of the first 2 pairs of displaced supercells the electrons settled with other magnetic moments than the crystal's at rest.", "The remaining notes are on the crystal's structure and ground state.", "In its magnetic order, a distortion shifts atoms by up to 0.03 Å, which is averaged out in the structure that is given.", "Without a U, the gap in r²SCAN of a compound with moments on an open d shell can be several times too narrow."]}, "run_times": {"this_calculation": ["Drawing of randomly displaced supercells: 2 s on 4 vCPUs (Intel Xeon).", "r²SCAN single point, 4 runs (spin-polarised): from 3.0 min to 7.4 min (both of those: 90 atoms, 3×3×3 k-mesh) on 16 vCPUs (AMD EPYC), summing to 21 min.", "Together these used 5.6 vCPU-hours."]}}